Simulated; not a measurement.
{"formula": "NbNiRu", "space_group": "Amm2", "property": "electric field gradients and quadrupole couplings", "method": {"name": "r²SCAN", "program": "our DFT code", "known_error": "In our tests on 74 crystals, 83 quadrupole couplings of various elements lay typically 10% from the measured ones, and within 25% four times in five, though small ones can be far off."}, "notes": ["The gradients are for atoms at rest. Vzz is the tensor's principal value of largest size. A coupling is the size of eQVzz/h, for the isotope's tabulated quadrupole moment Q (Stone, IAEA, INDC(NDS)-0833, 2021). A site's number counts its element's sites in the structure's order."], "caution": "Some of these results are doubtful; see the notes after them.", "structure": {"cell": {"a": 3.648, "b": 3.902, "c": 11.734}, "sites": [["Nb", "2a", 0, 0, 0], ["Nb", "2a", 0, 0, 0.3072], ["Ni", "2a", 0, 0, 0.6481], ["Ni", "2b", 0.5, 0, 0.4883], ["Ru", "2b", 0.5, 0, 0.1518], ["Ru", "2b", 0.5, 0, 0.8208]], "relaxed_in": "r²SCAN", "starting_structure": "a calculated one from the Alexandria database"}, "values": {"sites": {"Nb1": {"Vzz_1e21_V_per_m2": 2.28, "asymmetry": 0.38, "Vzz_axis": "along b", "isotope": "93Nb", "quadrupole_coupling_size_MHz": 17.7, "highest_NQR_line_MHz": 2.91}, "Nb2": {"Vzz_1e21_V_per_m2": -0.55, "asymmetry": 0.09, "Vzz_axis": "along b", "isotope": "93Nb", "quadrupole_coupling_size_MHz": 4.23, "highest_NQR_line_MHz": 0.705}, "Ni1": {"Vzz_1e21_V_per_m2": -1.14, "asymmetry": 0.68, "isotope": "61Ni", "quadrupole_coupling_size_MHz": 4.48, "highest_NQR_line_MHz": 2.41}, "Ni2": {"Vzz_1e21_V_per_m2": 1.62, "asymmetry": 0.87, "isotope": "61Ni", "quadrupole_coupling_size_MHz": 6.35, "highest_NQR_line_MHz": 3.55}, "Ru1": {"Vzz_1e21_V_per_m2": -6.63, "asymmetry": 0.46, "isotope": "101Ru", "quadrupole_coupling_size_MHz": 73.7, "highest_NQR_line_MHz": 21.3}, "Ru2": {"Vzz_1e21_V_per_m2": 2.61, "asymmetry": 0.69, "isotope": "101Ru", "quadrupole_coupling_size_MHz": 29.0, "highest_NQR_line_MHz": 8.08}}}, "ground_state": {"method": "r²SCAN", "program": "our DFT code", "energy_above_hull_meV_per_atom": 51, "magnetic_order": "none"}, "notes_on_the_results": {"notes": ["By Löwdin's projections, Nb1's d orbitals hold 4.30 electrons, and dxy + dx²−y² − (dxz + dyz)/2 − dz² is +0.03, with z along the axis of Vzz; Nb2's d orbitals hold 4.22 electrons, and dxy + dx²−y² − (dxz + dyz)/2 − dz² is −0.03, with z along the axis of Vzz. These counts move charge from anions to cations, so they compare only between sites with like neighbours, and to about 0.03 electron. A positive imbalance makes Vzz more positive, but uneven p orbitals, which aren't counted, often outweigh it.", "The gradient at Ni1 and Ni2 is less sure than the known error says. In our repeats of gradients over 0.3 × 10²¹ V/m² that passed our other checks, our DFT code's and VASP's sizes differed by over a quarter at 17 of 48 sites of Ni and 12 of 44 of Ir, against 4% of all others.", "At Ni1, Ni2, Ru1 and Ru2, a coarser mesh of k-points may change the gradient by up to a quarter, or by 0.04 × 10²¹ V/m² where it is small.", "Where the asymmetry is near 1, Vzz's sign and axis say little."]}, "run_times": {"this_property": ["Our DFT code, r²SCAN single point with electric field gradients (6 atoms, 4,500 k-points): 37 s on 16 vCPUs (Intel Xeon).", "Our DFT code, r²SCAN single point with electric field gradients (6 atoms, 2,304 k-points): 1.9 min on 4 vCPUs (Intel Xeon).", "Our DFT code, r²SCAN single point (6 atoms, 972 k-points): 75 s on 4 vCPUs (Intel Xeon).", "Together these used 22 vCPU-minutes."]}}